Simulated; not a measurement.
{"formula": "ScPd2Pb", "space_group": "Fm-3m", "property": "optical response and colour of a metal", "method": {"name": "r²SCAN", "program": "dft", "known_error": "In our tests on 21 metals, its reflectance near 633 nm missed the measured one by 4 percentage points in the median, but by 19 to 28 in copper, TiN and AuAl₂, and in an earlier test by 38 in VN."}, "notes": ["The spectrum is that of independent particles, without local fields or spin–orbit coupling. The free electrons' damping isn't calculated, but taken as 0.1 eV. The transitions between bands are smeared by 0.1 eV, and their lifetimes, which would smooth peaks and dips, are left out.", "A reflectance is a flat surface's at normal incidence, and the colour is that of its mirror reflection in daylight. They and ε are means over polarisations. The film is free-standing and has that mean ε, and the sunlight is AM1.5G. The sphere is far smaller than the wavelength, and a value for a range is a mean over photon energy. The dip is the lowest clear local minimum from 390 to 750 nm, and its place is only rough.", "The lowest plasmon is taken as the first energy at which ε₁ rises through zero with an ε₂ under 2, or under 5 if that zero is sharp. The strongest peak of energy loss can lie far higher. Over 8 eV ε₁ often grazes zero, so the plasmon can be many eV wide, and another zero could have counted. Its energy hasn't been tested against measurement."], "structure": {"cell": {"a": 6.638}, "sites": [["Sc", "4a", 0, 0, 0], ["Pd", "8c", 0.25, 0.25, 0.25], ["Pb", "4b", 0.5, 0.5, 0.5]], "relaxed_in": "r²SCAN", "starting_structure": "a calculated one from the Materials Cloud three-dimensional crystals database, as copied in the data set Massive Atomic Diversity"}, "values": {"unscreened_plasma_energy_of_free_electrons_eV": 4.89, "lowest_plasmon_eV": 12.57, "interband_onset_eV": null, "reflectance_percent": {"450 nm": 37, "550 nm": 39, "633 nm": 54, "650 nm": 58}, "permittivity_at_633_nm": {"ε1": -4.6, "ε2": 10}, "dip_in_reflectance": {"wavelength_nm": 480, "reflectance_percent": 34}, "interband_ε2": {"0.5 eV": 57, "0.75 eV": 34, "1 eV": 13, "1.25 eV": 13, "1.5 eV": 32, "2 eV": 9.7, "3 eV": 15, "5 eV": 11}, "plasmonic_quality_−ε1/ε2_at_633_nm": 0.44, "colour_CIELAB": {"L*": 70, "a*": 11, "b*": 5, "C*": 12}, "sunlight_absorbed_by_an_opaque_piece_percent": 44, "daylight_through_a_10_nm_film_percent": 43, "absorption_of_a_small_sphere_in_water_um2_per_um3": {"400 to 700 nm": 18, "700 to 1350 nm": 6.2}, "mean_interband_ε2_from_800_to_2500_nm": 27}, "ground_state": {"method": "r²SCAN", "program": "dft", "energy_above_hull_meV_per_atom": 9, "magnetic_order": "none"}, "notes_on_the_results": {"notes": ["The mean ε₁ first rises through zero at 1.21 eV, but with an ε₂ of 13 that is too damped to count as a plasmon. The lowest zero that is sharp, or has little loss, is the plasmon at 12.57 eV.", "Up to 8 eV, the mean ε₂ of the transitions between bands has local peaks of 32 at 1.5 eV, 15 at 3.0 eV, 16 at 4.5 eV and 8.6 at 6.2 eV. It is already over 1 at 0.3 eV, the lowest energy that is looked at, so no onset is given. A clear window, in which it stays under 1 just above the plasmon, is looked for only where the plasmon lies under 5 eV.", "Between 0.5 and 5 eV, a small sphere of it in water absorbs with its most prominent peak at 2.18 eV, where its cross-section for each volume is 23 μm² per μm³ and ε is −0.63 + 9.2i. By 5 eV that cross-section has risen further, to 50. The sphere's plasmon needs ε₁ near −3.5 and a small ε₂."]}, "run_times": {"this_property": ["r²SCAN single point with independent-particle optics (4 atoms, 9×9×9 k-mesh, 38 empty bands): 86 s on 4 vCPUs (AMD EPYC)."]}}